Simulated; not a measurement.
{"formula": "KCuZrSe3", "space_group": "Cmcm", "property": "point defect", "of": {"defect": "K vacancy"}, "method": {"name": "HSE06 supercell at one k-point, with the atoms held where r²SCAN left them after a search in PBEsol, and corrected for its size", "program": "VASP 6.6.1, with our DFT code for the band gap and the permittivities, and pydefect 0.10.1 for the correction"}, "notes": ["Charges from +1 to −1 were calculated, in a supercell of 60 atoms whose images lie 10.2 Å apart. There, at one mean-value k-point, away from Γ, VASP relaxed five defect structures with PBEsol, and then, with r²SCAN, the best at each charge that the defect held. A relaxation stops, often at its first step in the second functional, once it is predicted to gain under 4 meV more in the first or 8 meV in the second, and that gain is counted. One that runs out of steps may have up to 50 meV left. The size correction (after Kumagai and Oba) uses a static permittivity of 8 to 137 by axis, from our DFT code's perturbation theory with r²SCAN. That functional gives this crystal a direct gap of only 0.51 eV, so the permittivity is a rough one, from a coarse k-mesh that avoids the points of high symmetry.", "A shallow level's depth isn't the hybrid's own, since the model takes its mass and permittivity from the study in r²SCAN.", "The remaining notes are on the crystal's structure and ground state.", "r²SCAN puts Cu's and Ag's filled d levels too high, so such a compound's gap is typically 0.6 to 1.1 eV too narrow, and can close."], "caution": "Some of these results are doubtful; see the notes after them.", "structure": {"cell": {"a": 3.898, "b": 14.682, "c": 10.206}, "sites": [["K", "4c", 0, 0.2519, 0.25], ["Cu", "4c", 0, 0.5328, 0.25], ["Zr", "4a", 0, 0, 0], ["Se", "4c", 0, 0.9328, 0.25], ["Se", "8f", 0, 0.3765, 0.5541]], "relaxed_in": "r²SCAN", "starting_structure": "a calculated one from the Materials Project"}, "values": {"host_band_gap_eV": 1.01, "stable_charges": [0, -1], "transition_levels": [{"charges": "0/-1", "above_valence_band_eV": 0.0, "below_conduction_band_eV": 1.01, "kind": "shallow acceptor"}]}, "ground_state": {"method": "r²SCAN", "program": "our DFT code", "energy_above_hull_meV_per_atom": 0, "magnetic_order": "none"}, "notes_on_the_results": {"notes": ["VASP then ran HSE06 on two of the defect's structures and on the perfect cell, with the atoms held. Those are the states that were stable in r²SCAN or might become so, and the hybrid hasn't tested any other charge. The valence-band top is the perfect cell's highest level, moved by r²SCAN's step from its k-point to the true top, and the gap of 1.0 eV is HSE06's by our DFT code.", "As the Fermi level rises through the gap, the defect's charge goes from 0 to −1. (0/−1) is shallow: no deeper state of its hole was found, and a hydrogen-like model with a calculated band mass of 0.44 free-electron masses binds it by under 0.01 eV. No positive state was found to be stable in the gap.", "Counting from the valence-band top, the study from r²SCAN's energies, in the same gap, has (0/−1) shallow, under 0.01 eV from the valence-band top by a hydrogen-like model.", "At a charge of −1, its 8 nearest Se (at first 3.29 to 3.60 Å away) move by under 0.05 Å on average, its 2 nearest Cu (at first 3.76 Å away) move about 0.05 Å outwards, and its 2 nearest K (at first 3.90 Å away) move about 0.2 Å inwards.", "In HSE06 some of the charge is in a band at a charge of 0, so that state is left out.", "These further numbers aren't settled. A state at a charge of 0 isn't counted, since some of the charge is in a band. If it is counted, then by HSE06's own states, at 0 and −1, (0/−1) lies 0.02 eV inside the valence band. The energy of so spread a hole depends on the cell. At its one k-point, the perfect crystal's highest filled level lies 0.15 eV below the valence-band top, and the hole gains up to 0.09 eV by exchange with itself."], "on_the_method": {"known_error": "This sort of defect wasn't checked systematically, but donors' levels deeper than 0.1 eV were 0.3 eV from measured ones on average, and anion vacancies' 0.5 eV."}}, "run_times": {"this_property": ["Our DFT code, r²SCAN single point (12 atoms, 48 k-points): 15 s on 4 vCPUs (Intel Xeon Platinum 8488C).", "Our DFT code, HSE06 single point with band energies (12 atoms, 81 k-points, bands at 3 k-points): 5.0 min on 16 vCPUs (Intel Xeon).", "Our DFT code, r²SCAN single point with band energies (12 atoms, 81 k-points, bands at 4 k-points): 9 s on 4 vCPUs (AMD EPYC).", "Our DFT code, r²SCAN DFPT permittivity and Born charges with their ground state (12 atoms, 48 k-points): 2.6 min on 16 vCPUs (AMD EPYC).", "Our DFT code, r²SCAN DFPT Γ-point phonons with their ground state (12 atoms, 48 k-points): 41 min on 16 vCPUs (Intel Xeon).", "pydefect, finite-size charge corrections, 5 runs: 3 to 4 s each on 4 vCPUs, summing to 16 s.", "Its runs, timed or not, include those on the perfect crystal, and the semilocal search for the defect's structures."]}}